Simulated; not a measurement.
{"formula": "NaTlI2", "space_group": "R-3m", "property": "band gap", "method": {"name": "HSE06, without phonons or spin–orbit coupling, but for the values that name the coupling", "program": "dft", "known_error": "In our tests on ten halides of Tl or Pb, HSE06 without spin–orbit coupling missed the measured gap by 0.3 eV on average, either way."}, "notes": ["The change that spin–orbit coupling makes to the gap is from HSE06 made self-consistent with it.", "In our tests on five halides of Tl or Pb, HSE06's gap with the coupling was 0.4 to 1.0 eV narrower than the measured one.", "Coordinates of k are in the reciprocal axes of the conventional cell."], "structure": {"cell": {"a": 4.653, "c": 23.869}, "sites": [["Na", "3a", 0, 0, 0], ["Tl", "3b", 0, 0, 0.5], ["I", "6c", 0, 0, 0.259]], "relaxed_in": "r²SCAN+rVV10", "starting_structure": "a calculated one from the Alexandria database"}, "values": {"band_gap_eV": 3.29, "gap_type": "indirect", "valence_top_at": "zone-boundary point k = (0, 0, 1.5)", "conduction_bottom_at": "zone-boundary point k = (0, 0.5, 1)", "least_direct_gap_eV": 3.46, "least_direct_gap_at": "zone-boundary point k = (0, 0, 1.5)", "band_gap_with_spin_orbit_eV": 2.99, "least_direct_gap_with_spin_orbit_eV": 3.12}, "ground_state": {"method": "r²SCAN+rVV10", "program": "dft", "energy_above_hull_meV_per_atom": 18, "band_gap_eV": 2.9, "band_gap_with_spin_orbit_eV": 2.61, "magnetic_order": "none"}, "run_times": {"this_property": ["HSE06 single point with band energies, 2 runs (4 atoms, bands at 1 k-point): 11 s (36 k-points) and 15 s (64 k-points) on 16 vCPUs (Intel Xeon).", "HSE06+SOC single point with band energies (4 atoms, 36 k-points, bands at 1 k-point): 80 s on 16 vCPUs (Intel Xeon).", "Together these used 28 vCPU-minutes."]}}